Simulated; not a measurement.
{"formula": "Y2(CN2)3", "space_group": "C2/m", "property": "point defect", "of": {"defect": "interstitial N"}, "method": {"name": "DD-RSH-CAM supercell at one k-point, with the atoms held where r²SCAN left them after a search in PBEsol, and corrected for its size", "program": "VASP 6.6.1, with our DFT code for the band gap and the permittivities, and pydefect 0.10.1 for the correction", "known_error": "This sort of defect wasn't checked systematically, but donors' levels deeper than 0.1 eV were 0.4 eV from measured ones on average, and anion vacancies' 0.2 eV."}, "notes": ["Charges from +3 to −3 were calculated, in a supercell of 66 atoms whose images lie 10.1 Å apart. There, at one mean-value k-point, away from Γ, VASP relaxed 23 defect structures with PBEsol, and then, with r²SCAN, the best at each charge that the defect held. A relaxation stops, often at its first step in the second functional, once it is predicted to gain under 4 meV more in the first or 8 meV in the second, and that gain is counted. One that runs out of steps may have up to 50 meV left. The size correction (after Kumagai and Oba) uses a static permittivity of 7.9 to 15.9 by axis.", "Each charge's spin was chosen in PBEsol, at a k-point that splits degenerate levels, so a higher one may be the true one. Only its likeliest places were calculated, so a lower one may have been missed. Only the nearest neighbours are listed, so longer bonds may be left out.", "The remaining notes are on the crystal's structure and ground state.", "The gap in r²SCAN is typically 20 to 30% too narrow, by our tests."], "caution": "Some of these results are doubtful; see the notes after them.", "structure": {"cell": {"a": 14.299, "b": 3.779, "c": 5.22, "beta": 95.95}, "sites": [["Y", "4i", 0.1342, 0, 0.5704], ["C", "2a", 0, 0, 0], ["C", "4i", 0.3284, 0, 0.9057], ["N", "4i", 0.0118, 0, 0.2354], ["N", "4i", 0.31, 0, 0.6682], ["N", "4i", 0.3434, 0, 0.1377]], "relaxed_in": "r²SCAN", "starting_structure": "a calculated one from the Materials Cloud three-dimensional crystals database, as copied in the data set Massive Atomic Diversity"}, "values": {"host_band_gap_eV": 4.54, "stable_charges": [2, 1, 0, -1, -3], "further_charges_may_be_stable": true, "transition_levels": [{"charges": "+2/+1", "above_valence_band_eV": 1.04, "below_conduction_band_eV": 3.49}, {"charges": "+1/0", "above_valence_band_eV": 1.91, "below_conduction_band_eV": 2.63}, {"charges": "0/-1", "above_valence_band_eV": 2.84, "below_conduction_band_eV": 1.7}, {"charges": "-1/-3", "above_valence_band_eV": 3.56, "below_conduction_band_eV": 0.98}]}, "ground_state": {"method": "r²SCAN", "program": "our DFT code", "energy_above_hull_meV_per_atom": 0, "magnetic_order": "none"}, "notes_on_the_results": {"notes": ["VASP then ran DD-RSH-CAM on seven of the defect's structures and on the perfect cell, with the atoms held. Those are the states that were stable in r²SCAN or might become so, and the hybrid hasn't tested any other charge. The valence-band top is the perfect cell's highest level, moved by r²SCAN's step from its k-point to the true top, and the gap of 4.5 eV is DD-RSH-CAM's by our DFT code. DD-RSH-CAM's share of exact exchange falls from 100% at short range to 24% at long range, which is the inverse of the crystal's electronic permittivity, and is half way between at 0.3 Å.", "As the Fermi level rises through the gap, the defect's charge goes from +2 to +1, then 0, then −1, then −3. (+2/+1) lies 1.04 eV above the valence-band top and 3.49 eV below the conduction-band bottom. (+1/0) lies 1.91 eV above the valence-band top and 2.63 eV below the conduction-band bottom. (0/−1) lies 2.84 eV above the valence-band top and 1.70 eV below the conduction-band bottom. (−1/−3) lies 3.56 eV above the valence-band top and 0.98 eV below the conduction-band bottom. It takes more than one electron at once, but there the charge −2 lies 0.06 eV higher, so near that a negative U isn't shown.", "Counting from the valence-band top, the study from r²SCAN's energies, in HSE06's gap of 3.6 eV, has (+2/+1) at 0.27 eV; (+1/0) at 1.20 eV; (0/−1) at 2.01 eV; (−1/−3) at 2.95 eV. That puts (+2/+1) 3.30 eV, (+1/0) 2.37 eV, (0/−1) 1.56 eV and (−1/−3) 0.62 eV below HSE06's conduction-band bottom.", "At a charge of −3, it has 1 C at 1.32 Å. At a charge of −1, it has 1 N at 1.44 Å. At a charge of 0, with one unpaired electron and 77% of the atoms' spin on one N, it has 1 N at 1.38 Å. At a charge of +1, it has 2 N at 1.46 Å. At a charge of +2, with one unpaired electron and 63% of the atoms' spin on one N, it has 2 N at 1.38 Å.", "At a charge of +3, DD-RSH-CAM leaves a force of 2.1 eV/Å, net of any in the perfect cell, on an atom of a localised state that misses being stable by 0.11 eV, so that state might gain up to some tenths of an eV by relaxing.", "In the study in r²SCAN, the last hole at a charge of +2 is bound hardly more deeply, if at all, than one that traps itself in the perfect crystal, which gains 0.38 eV with its self-interaction avoided. So it may belong or pass to the host, and that charge may not be stable."]}, "run_times": {"this_property": ["Our DFT code, r²SCAN DFPT permittivity and Born charges with their ground state (11 atoms, 135 k-points, further k-points of its own for the field's response): 9 s on 16 vCPUs (Intel Xeon).", "Our DFT code, RPA@r²SCAN dielectric matrix at one q-point with its ground state (11 atoms, 6 k-points, 1,259 empty bands, 150 eV screening cutoff): 17 s on 16 vCPUs (AMD EPYC).", "Our DFT code, DD-RSH-CAM single point (11 atoms, 72 k-points): 26 s on 16 vCPUs (AMD EPYC).", "Our DFT code, DD-RSH-CAM's screened stand-in single point with band energies (11 atoms, 72 k-points, bands at 3 k-points): 58 s on 16 vCPUs (AMD EPYC).", "Our DFT code, r²SCAN single point (11 atoms, 72 k-points): 6 s on 4 vCPUs (Intel Xeon).", "Our DFT code, HSE06 single point with band energies (11 atoms, 72 k-points, bands at 3 k-points): 37 s on 16 vCPUs (AMD EPYC).", "Our DFT code, r²SCAN single point with band energies (11 atoms, 162 k-points, bands at 4 k-points): 8 s on 4 vCPUs (AMD EPYC).", "Our DFT code, r²SCAN DFPT Γ-point phonons, permittivity and Born charges with their ground state (11 atoms, 135 k-points, further k-points of its own for the field's response): 19 s on 16 vCPUs (AMD EPYC).", "pydefect, finite-size charge corrections, 34 runs: 1 to 3 s each on 4 vCPUs, summing to 74 s.", "Its runs, timed or not, include those on the perfect crystal, and the semilocal search for the defect's structures."]}}